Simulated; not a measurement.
{"title": "On β-ZrF₄(100) with one added ZrF₄ unit, SiCl₄ hands one Cl to one Zr atom that has 1 already, and leaves with one of the surface's halogen atoms", "sort": "barrier of a ligand exchange", "process": "A model of a step in thermal atomic layer etching. Materials and reagents are varied systematically, so this pair needn't be a known or workable etch.", "equation": "F* + SiCl₄ → Cl* + SiFCl₃", "notation": "A star marks what is bound to the surface. Each gas is the one written molecule, though some would condense or form dimers, as those of Al and Ga do strongly.", "surface": "β-ZrF₄(100) with one added ZrF₄ unit. The reacting atom is the added Zr. Before any exchange it has 6 F as neighbours, of which 2 F are terminal. Only paths that hand the ligand to that atom were searched. It already carries 1 Cl in place of as many of the surface's F, in the lowest form that a search with the potential and DFT's relaxations found. A deeper search found a form 0.08 eV lower in r²SCAN+rVV10, from which no path was sought.", "series": [{"series": "On fluorides and fluorinated surfaces, SiCl₄ hands one Cl to a metal atom that has 1 already, and leaves with one of the surface's halogen atoms", "what_changes": "the surface", "here": "β-ZrF₄(100) with one added ZrF₄ unit"}, {"series": "On β-ZrF₄(100) with one added ZrF₄ unit, a reagent hands one Cl to one Zr atom that has 1 already, and leaves with one of the surface's halogen atoms", "what_changes": "the reagent", "here": "SiCl₄"}, {"series": "On β-ZrF₄(100) with one added ZrF₄ unit, SiCl₄ hands one Cl after another to one Zr atom", "what_changes": "the number that the atom has already", "here": 1}], "method": {"slab": "The slab was cut from the crystal, at r²SCAN+rVV10's lattice, as a stoichiometric and nonpolar one whose ending the learned potential PET-MAD chose. Both its sides were relaxed in r²SCAN+rVV10 before its lowest atoms were held. One formula unit was then put on top, in the lowest place that the potential found, as a model of a rough surface. A search with that potential then led to a lower form of its top, which DFT confirmed and relaxed. For this record DFT relaxed all but the 54 held atoms of the slab's 165 (Zr₃₃ClF₁₃₁), in a periodic cell of 12.59 by 12.59 Å at 75° (1.54 nm²) that is 30 Å high.", "dft": "Plane-wave PAW DFT, with a cutoff of 570 eV (around which the plane waves fade out), the Γ point alone, Gaussian smearing of 0.02 eV and a dipole correction. Each gas is one molecule in a box, at the same cutoff. Structures were converged on r²SCAN+rVV10's own forces, to 0.03 eV/Å unless a doubt says otherwise, by our optimiser, in which a learned potential only chooses the next point. Each energy is then a single point with a search for lower electronic states, magnetic ones included. The values in HSE06-D3(BJ), rev-vdW-DF2, RPBE and ωB97M-V are such single points on r²SCAN+rVV10's structures, and not those methods' own minima or saddles. RPBE has no dispersion term, so can put a state that dispersion binds, as it does a large adsorbed molecule, far too high. The values on a finer k-mesh are single points on the same structures.", "search": "Paths were searched with the potential PET-MAD (PET-MAD-S 1.6, learned from r²SCAN without spin), with D3(BJ) added. From 60 choices of reacting atoms it relaxed 224 poses with the bonds half made, tried to climb from 34 of them to saddles, and drove the bonds from 20 other starts, and found 35 paths, repeats included. The choices were of these sorts: Si goes to a terminal F of the same Zr atom; Si goes to a terminal F that isn't bonded to that Zr atom; Si goes to a bridging F of the same Zr atom; Si goes to a bridging F that isn't bonded to that Zr atom. 4 of the lowest paths were then tried in DFT. The record gives one that runs downhill from the gas if there is one, and otherwise the lowest, preferring those without side reactions. Each saddle has a negative curvature in DFT, and was followed down on both sides. A lower path, or another reaction altogether, may exist. Any barrier between the gas and the path's start wasn't searched for in DFT. Where a path's products lie above its saddle, it was ranked mostly by their energy in the potential. The potential also searched for deeper bound states, from about 30 starts in which the ligand had already passed. In r²SCAN+rVV10, none had a rise to the products over 0.1 eV above the path's largest.", "zero_point_terms": "They are harmonic, from the vibrations of 12 atoms at and around the reacting bonds, with all the others held.", "warnings": "The optimiser's points go through the program's interface for dynamics, which can warn of a trajectory's energy whenever the search jumps to an unrelated structure. A real change of electronic state at a given structure shows against its single point, and is then listed as a doubt."}, "known_errors": ["This sort missed our check against the temperatures at which chlorosilanes begin to exchange Cl for F on fluoride powders, which tests only an order. Over 14 cases, the path's highest point over the free reagent in r²SCAN+rVV10 put 16 of 22 like pairs (73%) in the measured order, where the mark was 75% and chance gives 50%. No other reagent or sort of surface was tested. Si(CH₃)₄, which doesn't react, lay above SiCl₄ on 5 of the 5 fluorides that have both values, where the mark was 5 of 6. No single step's measured barrier was found.", "A search with twice the effort and another seed led DFT to a highest saddle or a product over 0.1 eV lower in 8 of 28 repeated cases (by up to 1.19 eV), and to another sort of outcome in 3. On bare oxides alone, it found a lower one in 4 of 7. A finer k-mesh changed 14 cases' energies by 0.003 eV on average (0.4% of their mean size), and by at most 0.01.", "Molecules and crystals passed our check of the changes between like cases, against measured or tabulated enthalpies, which include the vibrations that these energies lack. r²SCAN+rVV10's mean errors, with their shares of the enthalpies' mean size, were 0.17 eV (5%) for 19 sublimations of halides, 0.10 eV (9%) for 13 gaseous dimers and adducts, 0.31 eV (33%) for 9 gas reactions that each exchange two to four F for Cl (half of it from InF₃ alone) and 0.33 eV (35%) for 4 reactions that form gaseous acetylacetonates. In the first two groups its values mostly lie above the enthalpies. On r²SCAN+rVV10's structures the four shares were 4, 8, 50 and 52% in HSE06-D3(BJ); 11, 10, 39 and 46% in rev-vdW-DF2; 43, 42, 41 and 53% in RPBE; 4, 5, 35 and 24% in ωB97M-V.", "Energies are electronic ones, extrapolated to no smearing, with no zero-point, thermal or entropy terms and no spin–orbit coupling. They hold for this slab and coverage, and the slab's size wasn't varied for this case."], "reacting_bonds": {"site_and_mechanism": "Si goes to a terminal F of the same Zr atom", "bonds_to_form": ["Cl167–Zr161", "Si166–F163"], "bonds_to_break": ["Si166–Cl167"], "bonds_free_to_break_or_stay": ["F163–Zr161"]}, "outcome": "One saddle was found on the path.", "values": [{"quantity": "barrier", "definition": "The energy of the saddle less that of the adsorbed complex. The path itself starts 0.21 eV above the latter, and no barrier between those two was calculated.", "eV": {"r²SCAN+rVV10": 0.74, "HSE06-D3(BJ)": 0.74, "rev-vdW-DF2": 0.67, "RPBE": 0.48, "ωB97M-V": 0.79, "r²SCAN+rVV10 on a finer k-mesh": 0.74}, "agreement": "The slab's 4 methods with dispersion span 0.12 eV, or 16% of r²SCAN+rVV10's value.", "zero_point_term_to_add_eV": {"r²SCAN+rVV10": 0.0}}, {"quantity": "saddle's energy from the gas", "definition": "The energy of the saddle less that of the reactants apart. It's negative where the saddle lies below the gas's level.", "eV": {"r²SCAN+rVV10": 0.14, "HSE06-D3(BJ)": 0.16, "rev-vdW-DF2": 0.29, "RPBE": 1.22, "ωB97M-V": 0.16, "r²SCAN+rVV10 on a finer k-mesh": 0.13}, "agreement": "The slab's 4 methods with dispersion agree on the sign, and span 0.15 eV, or 107% of r²SCAN+rVV10's value. RPBE, without dispersion, has the same sign as r²SCAN+rVV10.", "zero_point_term_to_add_eV": {"r²SCAN+rVV10": 0.03}}, {"quantity": "reverse barrier", "definition": "The energy of the saddle less that of the path's end.", "eV": {"r²SCAN+rVV10": 0.8, "HSE06-D3(BJ)": 0.85, "rev-vdW-DF2": 0.71, "RPBE": 0.8, "ωB97M-V": 0.79, "r²SCAN+rVV10 on a finer k-mesh": 0.8}, "agreement": "The slab's 4 methods with dispersion span 0.14 eV, or 18% of r²SCAN+rVV10's value.", "zero_point_term_to_add_eV": {"r²SCAN+rVV10": -0.01}}, {"quantity": "largest rise", "definition": "Each method's own largest rise from one state to a later one, between the reactants and the products, among the states that it calculated. In r²SCAN+rVV10 it's from the adsorbed complex to the saddle.", "eV": {"r²SCAN+rVV10": 0.74, "HSE06-D3(BJ)": 0.74, "rev-vdW-DF2": 0.67, "RPBE": 1.22, "ωB97M-V": 0.79, "r²SCAN+rVV10 on a finer k-mesh": 0.74}, "agreement": "The slab's 4 methods with dispersion span 0.12 eV, or 16% of r²SCAN+rVV10's value.", "zero_point_term_to_add_eV": {"r²SCAN+rVV10": 0.0}}, {"quantity": "adsorption energy", "definition": "The energy of the adsorbed complex less that of the reactants apart. It's negative where the gas binds, before it reacts. Only places near the reacting sites were searched.", "eV": {"r²SCAN+rVV10": -0.6, "HSE06-D3(BJ)": -0.58, "rev-vdW-DF2": -0.38, "RPBE": 0.73, "ωB97M-V": -0.63, "r²SCAN+rVV10 on a finer k-mesh": -0.6}, "agreement": "The slab's 4 methods with dispersion agree on the sign, and span 0.25 eV, or 42% of r²SCAN+rVV10's value. RPBE, without dispersion, has the opposite sign to r²SCAN+rVV10.", "zero_point_term_to_add_eV": {"r²SCAN+rVV10": 0.02}}, {"quantity": "reaction energy", "definition": "The energy of the products apart less that of the reactants apart. It's negative where the step releases energy. The surface after was relaxed from this path's end, and may not be in its lowest form.", "eV": {"r²SCAN+rVV10": -0.04, "HSE06-D3(BJ)": -0.05, "rev-vdW-DF2": 0.02, "RPBE": 0.12, "ωB97M-V": -0.01, "r²SCAN+rVV10 on a finer k-mesh": -0.05}, "agreement": "The slab's 4 methods with dispersion lie on both sides of zero, and span 0.07 eV. RPBE, without dispersion, has the opposite sign to r²SCAN+rVV10.", "zero_point_term_to_add_eV": {"r²SCAN+rVV10": 0.02}}, {"quantity": "reaction energy before anything leaves", "definition": "The energy of the path's end less that of the reactants apart.", "eV": {"r²SCAN+rVV10": -0.66, "HSE06-D3(BJ)": -0.68, "rev-vdW-DF2": -0.42, "RPBE": 0.41, "ωB97M-V": -0.63, "r²SCAN+rVV10 on a finer k-mesh": -0.66}, "agreement": "The slab's 4 methods with dispersion agree on the sign, and span 0.26 eV, or 39% of r²SCAN+rVV10's value. RPBE, without dispersion, has the opposite sign to r²SCAN+rVV10.", "zero_point_term_to_add_eV": {"r²SCAN+rVV10": 0.04}}, {"quantity": "desorption energy of what leaves", "definition": "The energy of the products apart less that of the path's end. It includes the surface's relaxation afterwards, and no barrier to it was searched for.", "eV": {"r²SCAN+rVV10": 0.62, "HSE06-D3(BJ)": 0.63, "rev-vdW-DF2": 0.44, "RPBE": -0.3, "ωB97M-V": 0.63, "r²SCAN+rVV10 on a finer k-mesh": 0.62}, "agreement": "The slab's 4 methods with dispersion agree on the sign, and span 0.19 eV, or 31% of r²SCAN+rVV10's value. RPBE, without dispersion, has the opposite sign to r²SCAN+rVV10.", "zero_point_term_to_add_eV": {"r²SCAN+rVV10": -0.02}}, {"quantity": "reaction energy once the surface has settled", "definition": "The same equation's energy, with the surface after in the lowest form that a separate search found for the ligand on that atom. It was relaxed by DFT, at a cutoff of 570 eV throughout, and no path to it was calculated. This record's doubts don't cover that form. It counts from the lower form of the starting surface, and not from the path's own. r²SCAN+rVV10 chose those forms, and in rev-vdW-DF2, RPBE and HSE06-D3(BJ) the path's own starting surface is lower.", "eV": {"r²SCAN+rVV10": -0.18, "rev-vdW-DF2": -0.29, "RPBE": -0.7, "HSE06-D3(BJ)": -0.32, "ωB97M-V": -0.14}, "agreement": "The slab's 4 methods with dispersion agree on the sign, and span 0.18 eV, or 100% of r²SCAN+rVV10's value. RPBE, without dispersion, has the same sign as r²SCAN+rVV10."}], "rate_constants": {"about": "log₁₀ of rates in s⁻¹ over one saddle at one site, by harmonic transition-state theory. Each takes its method's energies, and r²SCAN+rVV10's quantum vibrations of the atoms that the zero-point terms cover, with those under 50 cm⁻¹ raised to that. The spread is that of the methods with dispersion. It isn't the whole error, since tunnelling, other paths, anharmonic motion and the other atoms' entropy are left out. None is given where a barrier is too low for the theory, or from a molecule that the method binds by under 3kT. They haven't been checked against measurements, and aren't rates of growth or etching.", "tables": [{"of": "From the gas over the saddle. It's for a free site and an ideal gas at 1 Torr, and holds while adsorbed molecules mostly desorb again. None is given where they would mostly fill the site.", "rates": [{"celsius": 150, "log10_per_second": {"r²SCAN+rVV10": -2.5, "HSE06-D3(BJ)": -2.9, "rev-vdW-DF2": -4.3, "RPBE": -15.4, "ωB97M-V": -2.8}, "spread_in_decades": 1.8}, {"celsius": 250, "log10_per_second": {"r²SCAN+rVV10": -2.0, "HSE06-D3(BJ)": -2.3, "rev-vdW-DF2": -3.5, "RPBE": -12.4, "ωB97M-V": -2.3}, "spread_in_decades": 1.5}, {"celsius": 350, "log10_per_second": {"r²SCAN+rVV10": -1.7, "HSE06-D3(BJ)": -1.9, "rev-vdW-DF2": -2.9, "RPBE": -10.4, "ωB97M-V": -1.9}, "spread_in_decades": 1.2}]}, {"of": "From the adsorbed complex over the saddle. The molecule can desorb instead, so this doesn't rank gases by how readily they react.", "rates": [{"celsius": 150, "log10_per_second": {"r²SCAN+rVV10": 2.5, "HSE06-D3(BJ)": 2.4, "rev-vdW-DF2": 3.2, "RPBE": null, "ωB97M-V": 1.8}, "spread_in_decades": 1.4}, {"celsius": 250, "log10_per_second": {"r²SCAN+rVV10": 4.2, "HSE06-D3(BJ)": 4.1, "rev-vdW-DF2": 4.8, "RPBE": null, "ωB97M-V": 3.6}, "spread_in_decades": 1.2}, {"celsius": 350, "log10_per_second": {"r²SCAN+rVV10": 5.3, "HSE06-D3(BJ)": 5.3, "rev-vdW-DF2": 5.8, "RPBE": null, "ωB97M-V": 4.8}, "spread_in_decades": 1.0}]}, {"of": "Backwards from the path's end over the saddle. The molecule can desorb instead, so this doesn't rank gases by how readily they react.", "rates": [{"celsius": 150, "log10_per_second": {"r²SCAN+rVV10": 2.3, "HSE06-D3(BJ)": 1.7, "rev-vdW-DF2": 3.3, "RPBE": null, "ωB97M-V": 2.3}, "spread_in_decades": 1.6}, {"celsius": 250, "log10_per_second": {"r²SCAN+rVV10": 4.1, "HSE06-D3(BJ)": 3.6, "rev-vdW-DF2": 4.9, "RPBE": null, "ωB97M-V": 4.1}, "spread_in_decades": 1.3}, {"celsius": 350, "log10_per_second": {"r²SCAN+rVV10": 5.3, "HSE06-D3(BJ)": 4.9, "rev-vdW-DF2": 6.0, "RPBE": null, "ωB97M-V": 5.3}, "spread_in_decades": 1.1}]}]}, "states": {"about": "All of these are r²SCAN+rVV10's, unless a key names another method. An atom's number is its place in the cell, and a bonded neighbour is any atom within about 1.3 times the sum of the covalent radii, which at a saddle can be a mere contact. Energies count from the surface before the step, with any arriving gas far away. An imaginary wavenumber is from DFT's curvature along a direction that the optimiser's model gave, so its size is a lower limit. A slab's gap and edges are those of the whole thin slab at its k-points, surface states and underside included, so they aren't the material's own. Where a molecule has no bound empty level, its LUMO is a state of its box. The dipole is the whole cell's, and is positive where its positive end is on top.", "in_order": [{"state": "the surface before the step", "is": "a minimum", "lengths_Å": {"F163–Zr161": 1.87}, "bonded_neighbours_Å": {"Zr161": "F163 1.87, F164 2.09, F146 2.09, F162 2.15, F141 2.16, Cl165 2.35", "F163": "Zr161 1.87"}, "bader_charges_e": {"Zr161": 2.77, "F163": -0.65}, "gap_eV": {"r²SCAN+rVV10": 3.48, "HSE06-D3(BJ)": 4.51}, "band_edges_from_the_vacuum_eV": {"r²SCAN+rVV10": {"highest_filled": -8.82, "lowest_empty": -5.34}, "HSE06-D3(BJ)": {"highest_filled": -9.51, "lowest_empty": -5.0}}, "dipole_e_Å": -0.06}, {"state": "the arriving gas", "is": "a molecule of SiCl₄", "lengths_Å": {"Si166–Cl167": 2.02}, "bonded_neighbours_Å": {"Si166": "Cl170 2.02, Cl167 2.02, Cl168 2.02, Cl169 2.02", "Cl167": "Si166 2.02"}, "bader_charges_e": {"Si166": 3.03, "Cl167": -0.76}, "homo_lumo_gap_eV": {"r²SCAN+rVV10": 7.08, "HSE06-D3(BJ)": 7.89}}, {"state": "the adsorbed complex", "is": "a minimum off the path, the lowest that was found with the gas whole, which may lie at another site", "energy_eV": -0.6, "lengths_Å": {"Si166–Cl167": 2.02, "Cl170–Zr21": 3.3, "Cl170–Zr29": 3.73}, "bonded_neighbours_Å": {"Zr21": "F142 1.88, F111 2.03, F128 2.07, F141 2.09, F127 2.12, F114 2.15, F110 2.22", "Zr29": "F147 1.88, F125 2.06, F129 2.07, F131 2.09, F134 2.11, F140 2.11, F130 2.19", "Si166": "Cl168 2.00, Cl169 2.01, Cl167 2.02, Cl170 2.08", "Cl167": "Si166 2.02", "Cl170": "Si166 2.08"}, "bader_charges_e": {"Zr21": 2.9, "Zr29": 2.9, "Si166": 3.03, "Cl167": -0.74, "Cl170": -0.76, "sum over the atoms from the gas": 0.07}, "gap_eV": {"r²SCAN+rVV10": 3.47, "HSE06-D3(BJ)": 4.5}, "dipole_e_Å": 0.16}, {"state": "the path's start", "is": "a minimum", "energy_eV": -0.39, "lengths_Å": {"Cl167–Zr161": 2.96, "Si166–F163": 3.27, "Si166–Cl167": 2.07, "F163–Zr161": 1.89}}, {"state": "the saddle", "is": "a saddle", "energy_eV": 0.14, "lengths_Å": {"Cl167–Zr161": 2.58, "Si166–F163": 1.86, "Si166–Cl167": 2.28, "F163–Zr161": 2.1}, "angles_deg": {"Si166–Cl167–Zr161": 92, "F163–Zr161–Cl167": 66, "Cl167–Si166–F163": 76, "Zr161–F163–Si166": 124}, "imaginary_wavenumber_per_cm": 40, "bonded_neighbours_Å": {"Zr161": "F146 2.07, F163 2.10, F141 2.12, F164 2.12, F162 2.18, Cl165 2.33, Cl167 2.58", "F163": "Si166 1.86, Zr161 2.10", "Si166": "F163 1.86, Cl170 2.03, Cl169 2.05, Cl168 2.07, Cl167 2.28", "Cl167": "Si166 2.28, Zr161 2.58"}, "bader_charges_e": {"Zr161": 2.74, "F163": -0.81, "Si166": 3.04, "Cl167": -0.66}, "gap_eV": {"r²SCAN+rVV10": 2.51, "HSE06-D3(BJ)": 3.53}, "dipole_e_Å": -0.17}, {"state": "the path's end", "is": "a minimum", "energy_eV": -0.66, "lengths_Å": {"Cl167–Zr161": 2.35, "Si166–F163": 1.63, "Si166–Cl167": 3.63, "F163–Zr161": 2.38}, "bonded_neighbours_Å": {"Zr161": "F146 2.07, F141 2.11, F164 2.16, F162 2.24, F163 2.38, Cl167 2.35, Cl165 2.36", "F163": "Si166 1.63, Zr161 2.38", "Si166": "F163 1.63, Cl169 2.00, Cl168 2.00, Cl170 2.00", "Cl167": "Zr161 2.35"}, "bader_charges_e": {"Zr161": 2.69, "F163": -0.87, "Si166": 3.13, "Cl167": -0.57}, "gap_eV": {"r²SCAN+rVV10": 3.08, "HSE06-D3(BJ)": 4.05}, "dipole_e_Å": 0.23}, {"state": "the surface after the step", "is": "a minimum", "lengths_Å": {"Cl167–Zr161": 2.34}, "bonded_neighbours_Å": {"Zr161": "F146 2.00, F141 2.08, F164 2.18, F162 2.23, Cl165 2.34, Cl167 2.34", "Cl167": "Zr161 2.34"}, "bader_charges_e": {"Zr161": 2.67, "Cl167": -0.58}, "gap_eV": {"r²SCAN+rVV10": 3.21, "HSE06-D3(BJ)": 4.2}, "band_edges_from_the_vacuum_eV": {"r²SCAN+rVV10": {"highest_filled": -8.5, "lowest_empty": -5.29}, "HSE06-D3(BJ)": {"highest_filled": -9.14, "lowest_empty": -4.94}}, "dipole_e_Å": -0.01}, {"state": "the leaving gas", "is": "a molecule of SiCl₃F", "lengths_Å": {"Si166–F163": 1.57}, "bonded_neighbours_Å": {"F163": "Si166 1.57", "Si166": "F163 1.57, Cl169 2.01, Cl168 2.01, Cl170 2.01"}, "bader_charges_e": {"F163": -0.86, "Si166": 3.14}, "homo_lumo_gap_eV": {"r²SCAN+rVV10": 7.46, "HSE06-D3(BJ)": 8.18}}]}, "structures": {"about": "Positions in Å of the reacting groups and the atoms that hold them, with the vacuum along +z. The minima and saddles are r²SCAN+rVV10's. The slab is periodic in its plane, so two bonded atoms may be printed a cell apart.", "the path's start": "F141 8.09 9.60 18.58; F146 10.62 7.63 18.36; Zr161 9.62 8.72 19.82; F162 10.52 10.44 18.82; F163 11.24 8.90 20.78; F164 8.28 7.11 19.27; Cl165 8.29 9.36 21.65; Si166 11.53 6.24 22.66; Cl167 9.99 6.17 21.28; Cl168 11.42 4.49 23.66; Cl169 13.28 6.40 21.71; Cl170 11.20 7.79 23.91", "the saddle": "F141 8.10 9.53 18.54; F146 10.52 7.73 18.23; Zr161 9.59 8.69 19.80; F162 10.54 10.41 18.85; F163 11.37 9.09 20.84; F164 8.26 7.11 19.33; Cl165 8.35 9.56 21.57; Si166 12.14 7.94 22.09; Cl167 10.48 6.69 21.15; Cl168 12.90 6.19 22.89; Cl169 13.92 8.79 21.55; Cl170 11.27 8.89 23.65", "the path's end": "F141 8.00 9.72 18.82; F146 10.94 7.75 18.66; Zr161 9.60 8.80 19.84; F162 10.75 10.40 18.77; F163 11.75 8.85 20.85; F164 8.48 7.35 18.70; Cl165 9.26 10.55 21.39; Si166 12.73 8.06 21.89; Cl167 9.23 7.17 21.49; Cl168 12.70 6.12 21.38; Cl169 14.54 8.87 21.70; Cl170 11.96 8.39 23.71"}, "run_times": ["search for low forms with the learned potential PET-MAD and D3(BJ), 5 runs (160 to 165 atoms): 2,337 to 4,687 s each on 16 vCPUs (AMD EPYC, Intel Xeon).", "r²SCAN+rVV10 relaxation, with the learned potential PET-MAD choosing the steps, 18 runs (165 to 170 atoms): 64 to 422 s each on 16 vCPUs (AMD EPYC, AMD EPYC 9755, Intel Xeon, Intel Xeon 6975P-C).", "r²SCAN+rVV10 single point, with a search for lower electronic states, 25 runs (165 to 170 atoms): 137 to 1,130 s each on 16 vCPUs (AMD EPYC, AMD EPYC 9755, Intel Xeon, Intel Xeon 6975P-C).", "search for a molecule's low forms with the learned potential OrbMol-v2, 2 runs (5 atoms): 13 to 18 s each on 8 vCPUs (AMD EPYC).", "search for the step's paths with the learned potential PET-MAD and D3(BJ) (170 atoms): 5,897 s on 16 vCPUs (AMD EPYC).", "r²SCAN+rVV10 relaxation of a molecule in the DFT code, with the learned potential PET-MAD choosing the steps, 3 runs (5 atoms): 16 to 22 s each on 8 vCPUs (AMD EPYC).", "r²SCAN+rVV10 single point of a molecule in the DFT code, with a search for lower electronic states, 9 runs (5 atoms): 22 to 36 s each on 8 vCPUs (AMD EPYC).", "r²SCAN+rVV10 search for saddles and their ends in the DFT code, with the learned potential PET-MAD choosing the steps (170 atoms): 1,843 s on 16 vCPUs (Intel Xeon 6975P-C).", "rev-vdW-DF2 single point of a molecule in the DFT code, with a search for lower electronic states, 4 runs (5 atoms): 15 to 26 s each on 8 vCPUs (AMD EPYC).", "RPBE single point of a molecule in the DFT code, with a search for lower electronic states, 4 runs (5 atoms): 8 to 19 s each on 8 vCPUs (AMD EPYC, Intel Xeon).", "HSE06-D3(BJ) single point of a molecule in the DFT code, with a search for lower electronic states, 4 runs (5 atoms): 16 to 28 s each on 8 vCPUs (AMD EPYC).", "ωB97M-V single point of a molecule in the DFT code, with a search for lower electronic states, 4 runs (5 atoms): 55 to 122 s each on 8 vCPUs (AMD EPYC, Intel Xeon).", "rev-vdW-DF2 single point, with a search for lower electronic states, 4 runs (165 atoms): 90 to 187 s each on 16 vCPUs (AMD EPYC, AMD EPYC 9755).", "RPBE single point, with a search for lower electronic states, 4 runs (165 atoms): 51 to 146 s each on 16 vCPUs (AMD EPYC, AMD EPYC 9755).", "HSE06-D3(BJ) single point, with a search for lower electronic states, 3 runs (165 atoms): 23 to 24 s each on one H100.", "ωB97M-V single point, with a search for lower electronic states, 3 runs (165 atoms): 67 to 79 s each on one H100.", "rev-vdW-DF2 single points on 4 structures in the DFT code, with a search for lower electronic states (170 atoms): 722 s on 16 vCPUs (Intel Xeon).", "RPBE single points on 4 structures in the DFT code, with a search for lower electronic states (170 atoms): 251 s on 16 vCPUs (AMD EPYC).", "HSE06-D3(BJ) single points on 4 structures in the DFT code, with a search for lower electronic states (170 atoms): 95 s on one H100.", "ωB97M-V single points on 4 structures in the DFT code, with a search for lower electronic states (170 atoms): 272 s on one H100.", "r²SCAN+rVV10 single points on 4 structures in the DFT code, with a search for lower electronic states (170 atoms): 2,732 s on 16 vCPUs (Intel Xeon).", "r²SCAN+rVV10 force constants by finite differences in the DFT code, 5 runs (165 to 170 atoms): 579 to 2,473 s each on 16 vCPUs (AMD EPYC, Intel Xeon, Intel Xeon 6975P-C).", "r²SCAN+rVV10 force constants by finite differences in the DFT code, 2 runs (5 atoms): 74 to 151 s each on 8 vCPUs (AMD EPYC, Intel Xeon).", "search for bound states with the learned potential PET-MAD and D3(BJ) (170 atoms): 490 s on 16 vCPUs (AMD EPYC).", "search for low forms with the learned potential PET-MAD and D3(BJ) (165 atoms): 3,458 s on 32 vCPUs (AMD EPYC).", "HSE06-D3(BJ) single point, with a search for lower electronic states (165 atoms): 30 s on one H200.", "ωB97M-V single point, with a search for lower electronic states (165 atoms): 71 s on one H200.", "r²SCAN+rVV10 relaxation of a molecule in the DFT code, with the learned potential OrbMol-v2 choosing the steps, 2 runs (5 atoms): 16 to 17 s each on 16 vCPUs (AMD EPYC)."]}